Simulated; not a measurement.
{"material": "amorphous In₂Zn₂O₅ on GaN", "family": "amorphous insulators on GaN and silicon carbide", "design": {"channel": "GaN", "host": "Zn", "guest": "In", "share": 0.5, "nitrogen": 0}, "what": "one cell of amorphous In₂Zn₂O₅", "formula": "In28Zn28O70", "method": "Quenched from the melt with the learned potential PET-MAD, which also gave the vibrations, and relaxed with its cell in r²SCAN (our DFT code). The gap with vibrations is from one snapshot, so its difference from the gap at rest is noisy. A gap is at Γ. It passes over one filled level for every 20 anions, and up to as many empty ones that are spread over fewer than ten atoms. The optical permittivity is from r²SCAN in VASP.", "check_against_measurements": {"summary": "Barriers for holes were compared with 18 photoemission values from three groups, mostly of simple oxides on GaN. A change of insulator within one group's values was 0.63 eV off, against 1.03 eV for predicting no change, but among the metal oxides alone it was hardly better than predicting no change. Barriers for electrons failed the same check (1.6 eV off, no better than no change), and oxynitrides, the interface's own dipole and the other properties are unchecked.", "properties": {"barrier for holes": {"bar": "missed, with an error in a change of 0.63 eV, where 0.5 was allowed and predicting no change gives 1.03", "least_change_taken_as_resolved": "0.65 eV"}}, "failed": {"barrier for electrons": "an error in a change of 1.63 eV, against a bar of 0.50 and 1.60 for predicting no change"}}, "known_limit": "Against 12 measured cases on GaN and SiC, ten of this method's conduction edges were within about 0.8 eV, as often high as low. MgO's was about 3 eV too low, and that of an oxide of Al and Ti 1.5 eV too high. So a change in the barrier for electrons between insulators was no better than predicting none.", "caveats": ["By our own rule, a cell is partly crystallised if its cations' strongest Bragg peak is over half a perfect crystal's. Glassy ones have 0.15 to 0.4 of it, and some lie between.", "The hybrid's gaps of these glasses can miss those of real films by about 2 eV either way. Silica's is 9.9 eV against a measured 8.9 (Afanas'ev and Stesmans, 2000), and MgO's barriers on GaN are 2.3 eV for holes and 0.1 for electrons, against a measured 1.2 and 2.8 (Supardan and colleagues, 2019)."], "quench_ps": 15.3, "partly_crystallised": false, "density_g_cm3": 6.26, "optical_permittivity_zz": 4.495, "gap_ev": {"r2scan": 1.053, "hse06": 2.155, "dielectric_dependent_pbe0": 2.614, "dielectric_dependent_pbe0_with_vibrations": 2.607}, "cations": {"In": {"anions_around": 5.464, "median_bond_angstrom": 2.16}, "Zn": {"anions_around": 4.107, "median_bond_angstrom": 1.983}}, "largest_force_left_ev_angstrom": 0.024, "structure_from_learned_potential": {"lattice_angstrom": [[11.79, 0.0, 0.0], [0.0, 11.79, 0.0], [0.0, 0.0, 11.79]], "sites_fractional": [["O", 0.183, 0.4627, 0.5126], ["Zn", 0.8769, 0.5175, 0.4092], ["O", 0.1366, 0.079, 0.2074], ["In", 0.7843, 0.4519, 0.6722], ["O", 0.9087, 0.7043, 0.8194], ["O", 0.7071, 0.0155, 0.958], ["O", 0.5145, 0.5286, 0.637], ["O", 0.4491, 0.3343, 0.5603], ["In", 0.1894, 0.5595, 0.3525], ["In", 0.1998, 0.997, 0.6015], ["O", 0.3738, 0.9233, 0.2965], ["O", 0.9097, 0.6678, 0.4591], ["O", 0.0365, 0.602, 0.6623], ["O", 0.819, 0.399, 0.5002], ["Zn", 0.0307, 0.0382, 0.3453], ["O", 0.6644, 0.2841, 0.25], ["In", 0.6439, 0.1816, 0.9291], ["O", 0.8859, 0.3147, 0.1138], ["In", 0.9747, 0.7463, 0.319], ["In", 0.025, 0.8411, 0.8277], ["In", 0.6889, 0.7027, 0.2016], ["Zn", 0.6892, 0.4431, 0.2571], ["Zn", 0.7709, 0.6619, 0.9138], ["Zn", 0.5939, 0.6198, 0.4952], ["In", 0.4395, 0.0643, 0.7441], ["In", 0.5037, 0.2421, 0.1885], ["O", 0.8978, 0.0158, 0.4521], ["In", 0.1042, 0.3089, 0.4129], ["Zn", 0.543, 0.4686, 0.0235], ["In", 0.5036, 0.3759, 0.7413], ["O", 0.7068, 0.0412, 0.2434], ["O", 0.7814, 0.8675, 0.6361], ["O", 0.4242, 0.8925, 0.7748], ["O", 0.0703, 0.7918, 0.9953], ["In", 0.7175, 0.913, 0.8119], ["O", 0.661, 0.3303, 0.6716], ["O", 0.3398, 0.1049, 0.6047], ["O", 0.5937, 0.4769, 0.3955], ["O", 0.0306, 0.6383, 0.1782], ["In", 0.1293, 0.9326, 0.1012], ["Zn", 0.2585, 0.2764, 0.8013], ["O", 0.2609, 0.2589, 0.3697], ["O", 0.5592, 0.8434, 0.1552], ["O", 0.5435, 0.7497, 0.6022], ["In", 0.8788, 0.7134, 0.6282], ["In", 0.2932, 0.0958, 0.2924], ["Zn", 0.6235, 0.9867, 0.1047], ["Zn", 0.7699, 0.9312, 0.398], ["O", 0.1761, 0.0076, 0.4215], ["Zn", 0.8854, 0.0712, 0.9477], ["O", 0.0361, 0.4592, 0.338], ["O", 0.8177, 0.5419, 0.2529], ["O", 0.3042, 0.1316, 0.8561], ["Zn", 0.7824, 0.1965, 0.1879], ["O", 0.0597, 0.0609, 0.9843], ["Zn", 0.5189, 0.8542, 0.3385], ["O", 0.3034, 0.9558, 0.026], ["O", 0.8824, 0.0873, 0.1145], ["Zn", 0.6084, 0.3472, 0.4939], ["Zn", 0.3615, 0.1115, 0.0109], ["O", 0.7341, 0.5174, 0.8424], ["Zn", 0.1488, 0.0685, 0.849], ["In", 0.8617, 0.2223, 0.4753], ["Zn", 0.2771, 0.3649, 0.1602], ["O", 0.6491, 0.3415, 0.002], ["O", 0.7314, 0.6116, 0.6176], ["O", 0.5656, 0.6977, 0.3426], ["O", 0.1838, 0.909, 0.7929], ["In", 0.3869, 0.8362, 0.1269], ["O", 0.9388, 0.4169, 0.7532], ["O", 0.1624, 0.5494, 0.9211], ["O", 0.2977, 0.6465, 0.6821], ["O", 0.3315, 0.7149, 0.9728], ["O", 0.9751, 0.2067, 0.3342], ["O", 0.6128, 0.9426, 0.4379], ["Zn", 0.6105, 0.0983, 0.3721], ["O", 0.8933, 0.9623, 0.8203], ["O", 0.0211, 0.2917, 0.5674], ["O", 0.8314, 0.2202, 0.8795], ["In", 0.9647, 0.4654, 0.1719], ["In", 0.3507, 0.4896, 0.5702], ["O", 0.329, 0.2021, 0.1428], ["O", 0.8028, 0.8147, 0.2851], ["In", 0.595, 0.6376, 0.7464], ["O", 0.5192, 0.2107, 0.8093], ["O", 0.0216, 0.8365, 0.636], ["O", 0.8457, 0.1529, 0.6452], ["O", 0.9487, 0.5014, 0.9857], ["Zn", 0.376, 0.2144, 0.4853], ["In", 0.9705, 0.2366, 0.7418], ["In", 0.1516, 0.7146, 0.5891], ["O", 0.4909, 0.518, 0.8732], ["Zn", 0.9428, 0.7141, 0.0614], ["In", 0.4647, 0.5439, 0.278], ["In", 0.9189, 0.9895, 0.6303], ["In", 0.8142, 0.3867, 0.9506], ["O", 0.004, 0.8999, 0.2349], ["O", 0.5271, 0.1179, 0.0582], ["O", 0.6507, 0.7597, 0.8533], ["Zn", 0.2431, 0.8522, 0.3742], ["In", 0.0312, 0.1932, 0.1211], ["O", 0.1044, 0.2742, 0.8546], ["O", 0.2643, 0.5381, 0.1928], ["In", 0.1886, 0.6548, 0.075], ["O", 0.118, 0.3516, 0.1126], ["O", 0.0701, 0.0826, 0.6924], ["Zn", 0.8477, 0.9478, 0.1899], ["Zn", 0.3107, 0.8576, 0.8846], ["O", 0.4409, 0.4049, 0.1544], ["In", 0.3224, 0.5741, 0.8452], ["Zn", 0.3932, 0.7885, 0.6495], ["O", 0.7895, 0.7363, 0.057], ["O", 0.273, 0.8415, 0.5508], ["Zn", 0.6795, 0.1665, 0.6513], ["Zn", 0.0932, 0.4009, 0.9555], ["O", 0.6815, 0.1954, 0.482], ["O", 0.4608, 0.1558, 0.3447], ["Zn", 0.6192, 0.8917, 0.5913], ["Zn", 0.0483, 0.4486, 0.6118], ["Zn", 0.0018, 0.5647, 0.8296], ["O", 0.321, 0.4108, 0.7497], ["O", 0.3577, 0.577, 0.4131], ["O", 0.6162, 0.0224, 0.701], ["O", 0.5977, 0.5591, 0.1511], ["O", 0.2253, 0.7939, 0.1849], ["O", 0.1377, 0.7223, 0.4058]]}, "structure_after_r2scan": {"lattice_angstrom": [[12.031, 0.189, 0.042], [0.189, 11.72, -0.054], [0.042, -0.054, 11.6]], "sites_fractional": [["O", 0.1883, 0.4636, 0.5143], ["Zn", 0.8769, 0.5145, 0.4105], ["O", 0.1396, 0.0782, 0.2078], ["In", 0.7821, 0.4485, 0.6706], ["O", 0.907, 0.7097, 0.8214], ["O", 0.7093, 0.0191, 0.9553], ["O", 0.5178, 0.5294, 0.6363], ["O", 0.4562, 0.3345, 0.5551], ["In", 0.1885, 0.5559, 0.3525], ["In", 0.2052, 0.9987, 0.6035], ["O", 0.3719, 0.9201, 0.2965], ["O", 0.9146, 0.6627, 0.4629], ["O", 0.0447, 0.6034, 0.6701], ["O", 0.8126, 0.3947, 0.4941], ["Zn", 0.0343, 0.034, 0.3455], ["O", 0.6564, 0.286, 0.2486], ["In", 0.6399, 0.1821, 0.9261], ["O", 0.8774, 0.3215, 0.1211], ["In", 0.9761, 0.7478, 0.3242], ["In", 0.0264, 0.8425, 0.826], ["In", 0.6934, 0.7012, 0.2082], ["Zn", 0.696, 0.4408, 0.2523], ["Zn", 0.774, 0.664, 0.9175], ["Zn", 0.6009, 0.6207, 0.498], ["In", 0.4396, 0.0662, 0.7472], ["In", 0.4993, 0.2426, 0.1894], ["O", 0.8982, 0.0143, 0.4463], ["In", 0.105, 0.3079, 0.4114], ["Zn", 0.5437, 0.4691, 0.0238], ["In", 0.5057, 0.3765, 0.7397], ["O", 0.6971, 0.0436, 0.2295], ["O", 0.7839, 0.8713, 0.616], ["O", 0.4219, 0.8943, 0.7723], ["O", 0.0693, 0.7944, 0.9949], ["In", 0.7241, 0.9141, 0.8083], ["O", 0.6638, 0.3265, 0.6783], ["O", 0.3388, 0.1083, 0.6077], ["O", 0.6, 0.4785, 0.3961], ["O", 0.0245, 0.643, 0.1765], ["In", 0.1289, 0.9343, 0.1005], ["Zn", 0.2616, 0.2758, 0.7919], ["O", 0.2611, 0.2547, 0.3751], ["O", 0.5544, 0.8414, 0.1515], ["O", 0.5444, 0.7497, 0.6068], ["In", 0.881, 0.7107, 0.6322], ["In", 0.2938, 0.0935, 0.2926], ["Zn", 0.6172, 0.9821, 0.0965], ["Zn", 0.7746, 0.906, 0.4352], ["O", 0.1764, 0.0062, 0.4231], ["Zn", 0.8853, 0.0721, 0.95], ["O", 0.0351, 0.46, 0.3394], ["O", 0.8157, 0.5447, 0.2538], ["O", 0.3011, 0.1306, 0.8558], ["Zn", 0.7719, 0.1981, 0.179], ["O", 0.0556, 0.0612, 0.9839], ["Zn", 0.5211, 0.8602, 0.3347], ["O", 0.3017, 0.9559, 0.0275], ["O", 0.8819, 0.0889, 0.1199], ["Zn", 0.6128, 0.3441, 0.4877], ["Zn", 0.3593, 0.111, 0.0114], ["O", 0.7325, 0.5203, 0.8467], ["Zn", 0.1475, 0.0749, 0.8503], ["In", 0.8627, 0.2197, 0.469], ["Zn", 0.2729, 0.3657, 0.1578], ["O", 0.6516, 0.3405, 0.9996], ["O", 0.7345, 0.613, 0.6201], ["O", 0.5676, 0.6999, 0.3448], ["O", 0.1816, 0.9087, 0.7909], ["In", 0.3843, 0.8309, 0.1255], ["O", 0.9355, 0.4208, 0.7489], ["O", 0.1623, 0.5455, 0.9215], ["O", 0.3007, 0.6459, 0.6817], ["O", 0.3258, 0.7141, 0.9716], ["O", 0.981, 0.2055, 0.332], ["O", 0.6147, 0.9409, 0.4391], ["Zn", 0.6142, 0.0934, 0.3684], ["O", 0.8924, 0.9627, 0.8155], ["O", 0.021, 0.2955, 0.5655], ["O", 0.8388, 0.2214, 0.8778], ["In", 0.9651, 0.47, 0.1699], ["In", 0.355, 0.4911, 0.5676], ["O", 0.3278, 0.2063, 0.1446], ["O", 0.8037, 0.8132, 0.2977], ["In", 0.5959, 0.6356, 0.7525], ["O", 0.5108, 0.2139, 0.8132], ["O", 0.0196, 0.8336, 0.6352], ["O", 0.8486, 0.1555, 0.6413], ["O", 0.9499, 0.4944, 0.9825], ["Zn", 0.3806, 0.214, 0.4859], ["In", 0.9707, 0.2394, 0.7395], ["In", 0.1544, 0.7138, 0.5919], ["O", 0.4895, 0.5202, 0.8736], ["Zn", 0.9396, 0.7392, 0.0698], ["In", 0.4759, 0.5443, 0.2813], ["In", 0.9251, 0.9915, 0.627], ["In", 0.8139, 0.3863, 0.9525], ["O", 0.9992, 0.8988, 0.2312], ["O", 0.522, 0.1188, 0.0527], ["O", 0.6561, 0.7643, 0.8501], ["Zn", 0.2427, 0.8478, 0.3724], ["In", 0.0227, 0.1936, 0.1319], ["O", 0.1092, 0.2747, 0.8434], ["O", 0.2471, 0.53, 0.1861], ["In", 0.1815, 0.6551, 0.0738], ["O", 0.111, 0.3459, 0.1142], ["O", 0.0697, 0.0828, 0.6897], ["Zn", 0.8402, 0.957, 0.2122], ["Zn", 0.3086, 0.8591, 0.8818], ["O", 0.4403, 0.4098, 0.1552], ["In", 0.3202, 0.5714, 0.8467], ["Zn", 0.3931, 0.7848, 0.6469], ["O", 0.7884, 0.7412, 0.0616], ["O", 0.2728, 0.8386, 0.5503], ["Zn", 0.6846, 0.1631, 0.6469], ["Zn", 0.0958, 0.3959, 0.9549], ["O", 0.6861, 0.1914, 0.4774], ["O", 0.4616, 0.1496, 0.3432], ["Zn", 0.6088, 0.8931, 0.596], ["Zn", 0.0544, 0.4498, 0.6149], ["Zn", 0.9999, 0.5645, 0.8335], ["O", 0.3257, 0.4102, 0.7474], ["O", 0.3562, 0.5752, 0.4059], ["O", 0.6165, 0.0251, 0.704], ["O", 0.6026, 0.5597, 0.1498], ["O", 0.2248, 0.7927, 0.1862], ["O", 0.1368, 0.7214, 0.4071]]}, "run_times": ["r²SCAN and HSE06 on the channel's crystal in our DFT code (4 atoms): 11 s on 16 vCPUs (Intel Xeon).", "melt, quench and vibrations of the glass with PET-MAD, 6 runs (126 atoms): 2,170 to 3,081 s each on 4 vCPUs (AMD EPYC).", "r²SCAN relaxation of the glass in our DFT code, 6 runs (126 atoms): 197 to 872 s each on 16 vCPUs (AMD EPYC).", "levels of the glass in our DFT code, once with HSE06 and twice with dielectric-dependent PBE0, 6 runs (126 atoms): 428 to 896 s each on 16 vCPUs (AMD EPYC, Intel Xeon).", "melt and quench of the insulator on the channel with PET-MAD, 10 runs (312 atoms): 725 to 1,678 s each on 16 vCPUs (AMD EPYC, Intel Xeon).", "r²SCAN relaxation of the stack in our DFT code, 10 runs (402 atoms): 415 to 850 s each on 16 vCPUs (AMD EPYC, Intel Xeon)."]}